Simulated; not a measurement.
{"formula": "Rb2MgNiF6", "space_group": "P4/mmm", "property": "refractive index and optical absorption", "method": {"name": "r²SCAN+U by independent particles, moved to HSE06's gap, without excitons, local fields, phonons or spin–orbit coupling", "program": "dft", "known_error": "We have no test on magnets, and in our tests on 54 other crystals with direct gaps over 1.2 eV, it missed the refractive index measured below the gap by 3% on average."}, "notes": ["In a magnet one shift for all transitions is crude, and those within an ion's own shell, which colour many such crystals, are missing.", "The onsets share the error of HSE06's gap. In our tests on 44 magnetic insulators of 3d metals, HSE06 missed the measured gap, mostly an edge of absorption, by 0.7 eV on average, and was usually too wide.", "The remaining notes are on the crystal's structure and ground state.", "In our tests on five chlorides and bromides, the gap in r²SCAN with a U was up to 1.5 eV too narrow. We have tested no fluoride, whose gap may be several eV too narrow.", "r²SCAN+U can choose the wrong magnetic order, or give one to a crystal that really has none."], "caution": "Some of these results are doubtful; see the notes after them.", "values": {"refractive_index_at_long_wavelengths": 1.5, "electronic_permittivity": 2.25, "refractive_index_at_589_nm": 1.51, "refractive_index_at_589_nm_by_polarisation": {"across c": 1.5, "along c": 1.51}, "birefringence_at_long_wavelengths": 0.008, "birefringence_at_589_nm": 0.01, "abbe_number": 95, "onset_of_direct_absorption_at_1_per_μm_eV": 6.63, "onset_above_band_gap_eV": 0.11, "onset_of_direct_absorption_at_10_per_μm_eV": 6.91, "direct_absorption_at_589_nm_per_μm": 0, "efficiency_of_an_ideal_solar_cell_0.5_μm_thick_by_direct_absorption_percent": 0.0}, "structure": {"cell": {"a": 5.749, "c": 4.072}, "sites": [["Rb", "2e", 0, 0.5, 0.5], ["Mg", "1a", 0, 0, 0], ["Ni", "1c", 0.5, 0.5, 0], ["F", "1b", 0, 0, 0.5], ["F", "1d", 0.5, 0.5, 0.5], ["F", "4j", 0.2486, 0.2486, 0]], "relaxed_in": "r²SCAN+U (U = 2.4 eV on Ni)", "starting_structure": "a calculated one, made by putting other elements into a structure from the Materials Project or the Crystallography Open Database and relaxing it with the learned potential PET-OMat"}, "ground_state": {"method": "r²SCAN+U", "program": "dft", "energy_above_hull_meV_per_atom": 1, "magnetic_order": "antiferromagnetic"}, "notes_on_the_results": {"notes": ["Every transition is moved up by 1.15 eV, which makes the least direct gap 6.51 eV, as in HSE06. That is also its band gap.", "The transition across r²SCAN+U's least direct gap is forbidden or nearly so: its Kane energy 2|p|²/m is under 0.01 eV. The first transition at that point whose mean Kane energy is 1 eV or more lies 1.50 eV higher.", "Some polarisation reaches 1 per μm at 6.60 eV, but from 6.68 to 6.85 eV none does, and only at 6.93 eV do they all. By axis, it is first reached at 6.93 eV across c and 6.60 eV along c. In between, the strongest absorption falls back to 0.00 per μm, at 6.78 eV.", "Up to 14 eV, the mean ε₂, smoothed by 0.1 eV, has 5 peaks, of which the lowest in energy and the most prominent are 0.72 at 7.0 eV, 0.41 at 8.0 eV, 1.1 at 9.6 eV and 2.2 at 13.5 eV.", "A weaker band lies below the main absorption, and the onset at 1 per μm may be either's."]}, "run_times": {"this_property": ["HSE06 single point with band energies (20 atoms, 3×3×3 k-mesh, bands at 5 k-points, spin-polarised): 30 s on 16 vCPUs (AMD EPYC).", "r²SCAN+U single point with independent-particle optics (20 atoms, 192 k-points, 48-point k-mesh for the optics, 157 bands, k·p interpolation between the k-points, spin-polarised): 50 s on 16 vCPUs (AMD EPYC).", "r²SCAN+U single point with independent-particle optics (20 atoms, 192 k-points, 1 k-point for the optics, 48 empty bands, spin-polarised): 21 s on 16 vCPUs (AMD EPYC).", "Together these used 27 vCPU-minutes."]}}